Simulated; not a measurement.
{"formula": "Rb2TeBr6", "space_group": "Fm-3m", "property": "an insulator's quasiparticle gap, as photoemission measures it", "method": {"name": "a repeat of G₀W₀, starting from the crystal as relaxed in r²SCAN+rVV10", "program": "VASP 6.6.1", "settings": {"start": "r²SCAN"}, "as_run": ["G₀W₀ was repeated only on a coarser k-mesh and with the smaller bases, with no estimate of the repeat's own error. The corrections for finer meshes and for the largest basis are our DFT code's in both results, and are unchecked."], "by_quantity": ["band gap, least direct gap: G₀W₀ from r²SCAN"], "the_first_calculation_in_general": "One step of many-body perturbation theory corrects a starting functional's band edges for screened exchange and correlation. Excitons, phonons and spin–orbit coupling, which usually lower absorption edges, are left out. Started from r²SCAN it averaged 0.1 eV above 24 simple solids' measured gaps, and started from HSE06 0.3, scattering by 0.2. From r²SCAN, shallow filled d levels left gaps too narrow, by 1.4 eV in CuCl and 0.5 in ZnO, probably partly because our basis is incomplete. Our DFT code calculates the quasiparticle levels. Our own scripts extrapolate them in plane waves and k-points, interpolate the corrections onto the crystal's denser bands, and for heavy atoms may estimate spin–orbit coupling from its effect in r²SCAN."}, "caution": "Some of these results are doubtful; see the notes after them.", "values": {"band_gap_by_G₀W₀_from_r²SCAN_in_eV": 3.35, "least_direct_gap_by_G₀W₀_from_r²SCAN_in_eV": 3.72, "excess_of_the_least_direct_gap_over_the_band_gap_by_G₀W₀_from_r²SCAN_in_eV": 0.36}, "structure": {"cell": {"a": 10.701}, "sites": [["Rb", "8c", 0.25, 0.25, 0.25], ["Te", "4a", 0, 0, 0], ["Br", "24e", 0.2528, 0, 0]], "relaxed_in": "r²SCAN+rVV10", "starting_structure": "a calculated one from the Materials Project"}, "notes_on_the_results": {"notes": ["VASP repeated G₀W₀ from r²SCAN on the ground state's structure, with its own PAW files, on 8 k-points. A band edge lies off that mesh, so the two codes are taken to differ there as they do on it. VASP also repeated the runs that extrapolate the basis, up to a cutoff of 165 eV in the screening, on a coarse mesh. The corrections for finer meshes and higher cutoffs are our DFT code's.", "Band gap by G₀W₀: 3.35 eV with VASP's runs in place of those of our DFT code, against 3.29 from our DFT code alone. The least direct gap is 3.72 eV, against 3.65.", "G₀W₀ was repeated only on a coarser k-mesh and with the smaller bases, with no estimate of the repeat's own error. The corrections for finer meshes and for the largest basis are our DFT code's in both results, and are unchecked."]}, "run_times": {"this_calculation": ["VASP, G₀W₀@r²SCAN quasiparticle energies with their ground state, 3 runs (9 atoms): from 4.6 min (1 k-point, 848 bands, 105 eV screening cutoff) to 23 min (2×2×2 k-mesh, 800 bands, 100 eV screening cutoff) on 16 vCPUs (AMD EPYC), summing to 35 min.", "VASP, G₀W₀@r²SCAN quasiparticle energies with their ground state (9 atoms, 1 k-point, 1,560 bands, 165 eV screening cutoff): 22 min on 60 vCPUs (AMD EPYC).", "Together these used 31 vCPU-hours."]}}